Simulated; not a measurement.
{"title": "The residual resistivity of amorphous Ni36Al24N40", "composition, at.%": {"Ni": 35.7, "Al": 24.3, "N": 40.0}, "series": ["The residual resistivity of amorphous Ni–Al–N with Ni:Al about 3:2", "The residual resistivity of amorphous Ni–Al–N with about 40 at.% N"], "method": "The Kubo–Greenwood formula, summed by our own script on the levels and velocities of plane-wave PAW DFT in VASP 6.6.1, in PBEsol, r²SCAN and LDA, all on structures that PBEsol relaxed at 520 eV on 2×2×2 k-points. Each method has one self-consistent run on each cell, on 8 other inequivalent k-points, at 400 eV, with a Gaussian smearing of 0.1 eV and the PBE PAW datasets N, Al and Ni. The moments are collinear and began parallel, but were free to turn over, and no other magnetic order was tried. Each spin's resistivity is fitted alone, and the two are combined in parallel, as if no spin flipped. PBEsol comes first, since r²SCAN tends to overestimate metals' moments. Since weak moments are easily lost, each run's charge first settled without spin, and moments of 0.4 μB on each Ni then had 20 steps of plain mixing, before Pulay's. The atoms' relaxation lacked that care, and may have had smaller moments or none. A periodic cell conducts perfectly by itself, so each one's conductivity, as a mean over directions, was summed with an added scattering rate η of 0.1 to 0.5 eV (a Lorentzian's half width), and fitted to 1/(ρ + aη) + cη. The result is the cells' mean ρ, and the extrapolation is our own. The atoms are at rest, so it leaves out phonons, as well as grain boundaries, surfaces, spin–orbit coupling and localisation beyond the cell.", "structures found by": "Three glasses of 140 atoms in a cube were quenched on the learned potential PET-MAD-XS, which has no spin, with every mass set to 40 u. Each random packing was held at 4200 K for 4 ps, cooled to 1260 K at a fixed volume, in 20 ps, and then further at zero pressure. The learned potential PET-MAD relaxed its atoms, and PBEsol then relaxed those and its volume. That is a far faster quench than any real one, and a deposited film may be less dense, differently ordered, partly crystalline or of several phases.", "our tests": "We haven't tested the size of the glass's cell, or the speed of its quench.", "lab check": "This method missed its lab check on glasses. r²SCAN (or PBEsol, for one with moments) was off by a factor of 1.5 on average, where our limit for passing is 1.35, against the measured resistivities of 14 amorphous alloys of transition metals with Si, Al or N. It was too low for 12 of them, and sevenfold too low for the richest in Si. It also put two of Ti with Si in the wrong order, among three pairs that differ only in composition. All were of two elements, only one had N, and none had Cu, Ru, Rh, Ir, B, C, O or two transition metals.", "doubts": ["Its moments began parallel, and its electrons' spins never flip. Unaligned moments or spin–orbit coupling could raise the value. r²SCAN tends to overestimate metals' moments.", "Some of these results are doubtful; see the notes after them."], "results": {"PBEsol": {"the residual resistivity, in µΩ·cm": 477, "the same from each cell alone, µΩ·cm": [461, 454, 516], "the same from η of 0.2 to 0.6 eV, µΩ·cm": 457, "the same for each spin alone, along the starting moments and against them, as a mean over the cells with spin, µΩ·cm": [960, 950], "states at the Fermi level, per eV and atom": 0.45, "mean and largest size of an atom's moment, μB": [0.01, 0.44], "each cell's net moment and the sum of its atoms' moments' sizes, μB": [[2.6, 2.6], [2.8, 3.0], [0.0, 0.1]]}, "r²SCAN": {"the residual resistivity, in µΩ·cm": 627, "the same from each cell alone, µΩ·cm": [589, 642, 650], "the same from η of 0.2 to 0.6 eV, µΩ·cm": 590, "the same for each spin alone, along the starting moments and against them, as a mean over the cells with spin, µΩ·cm": [1400, 1200], "states at the Fermi level, per eV and atom": 0.33, "mean and largest size of an atom's moment, μB": [0.08, 0.87], "each cell's net moment and the sum of its atoms' moments' sizes, μB": [[11.1, 12.2], [6.2, 10.7], [6.8, 9.2]]}, "LDA": {"the residual resistivity, in µΩ·cm": 465, "the same from each cell alone, µΩ·cm": [452, 431, 511], "the same from η of 0.2 to 0.6 eV, µΩ·cm": 448, "the same for each spin alone, along the starting moments and against them, as a mean over the cells with spin, µΩ·cm": [930, 920], "states at the Fermi level, per eV and atom": 0.47, "mean and largest size of an atom's moment, μB": [0.01, 0.3], "each cell's net moment and the sum of its atoms' moments' sizes, μB": [[1.0, 1.0], [1.2, 1.2], [0.0, 0.0]]}}, "the methods' range, as % of their mean": 31, "the relaxed cells, in PBEsol": {"density, g/cm³": 5.03, "shortest and typical distance from an atom of the first element to the nearest of the second, Å": {"Al–Al": [2.51, 2.73], "Al–Ni": [2.34, 2.57], "Al–N": [1.77, 1.86], "Ni–Ni": [2.27, 2.39], "Ni–N": [1.72, 1.84], "N–N": [1.12, 2.75]}}, "the first cell": {"vectors, Å": [[11.561, 0.0, 0.0], [0.0, 11.561, 0.0], [0.0, 0.0, 11.561]], "atoms, Å": [["N", 3.6, 2.94, 8.03], ["N", 5.45, 7.21, 3.76], ["N", 2.87, 0.8, 10.11], ["N", 3.37, 10.07, 11.24], ["N", 1.61, 1.13, 1.7], ["N", 11.26, 10.55, 2.56], ["N", 5.27, 0.69, 2.1], ["N", 0.03, 9.13, 10.01], ["N", 10.32, 4.78, 0.64], ["N", 9.52, 9.96, 5.2], ["N", 2.57, 9.75, 8.37], ["N", 9.57, 1.8, 6.32], ["N", 10.27, 6.97, 4.86], ["N", 8.23, 1.4, 0.7], ["N", 5.98, 5.32, 7.34], ["N", 5.58, 5.44, 6.27], ["N", 11.22, 0.99, 4.33], ["N", 9.33, 7.79, 2.13], ["N", 0.96, 6.51, 2.4], ["N", 3.66, 6.67, 8.39], ["N", 11.41, 11.43, 7.42], ["N", 4.24, 9.53, 5.71], ["N", 0.82, 8.41, 10.77], ["N", 1.45, 2.53, 5.73], ["N", 8.49, 9.9, 8.12], ["N", 4.63, 1.35, 5.67], ["N", 1.48, 4.87, 9.89], ["N", 7.29, 1.63, 8.42], ["N", 0.74, 3.67, 3.14], ["N", 11.21, 8.72, 7.45], ["N", 6.9, 2.84, 5.36], ["N", 6.62, 7.46, 9.12], ["N", 5.56, 10.99, 9.25], ["N", 4.24, 3.2, 0.61], ["N", 9.06, 2.27, 0.82], ["N", 0.01, 0.51, 10.83], ["N", 9.07, 6.75, 7.88], ["N", 8.27, 8.22, 2.9], ["N", 9.2, 3.37, 3.82], ["N", 0.46, 5.83, 6.92], ["N", 2.97, 5.55, 4.5], ["N", 5.94, 7.95, 1.15], ["N", 8.28, 0.36, 3.76], ["N", 3.94, 5.84, 1.52], ["N", 7.32, 8.34, 5.81], ["N", 5.72, 4.33, 3.46], ["N", 1.74, 8.41, 5.36], ["N", 2.87, 8.54, 2.94], ["N", 4.76, 2.7, 7.96], ["N", 2.66, 0.01, 4.05], ["N", 9.31, 3.29, 9.29], ["N", 6.16, 10.23, 4.06], ["N", 3.28, 6.95, 7.27], ["N", 6.76, 11.51, 6.42], ["N", 3.46, 2.73, 3.52], ["N", 9.18, 9.63, 0.08], ["Al", 2.99, 8.81, 6.83], ["Al", 7.71, 10.58, 5.14], ["Al", 4.25, 4.04, 2.28], ["Al", 7.38, 3.26, 9.51], ["Al", 7.76, 8.17, 7.57], ["Al", 3.47, 1.03, 2.55], ["Al", 11.45, 1.31, 6.21], ["Al", 10.03, 10.14, 7.0], ["Al", 1.31, 2.96, 1.51], ["Al", 2.04, 7.11, 3.89], ["Al", 4.35, 7.57, 2.26], ["Al", 5.1, 5.51, 11.5], ["Al", 1.32, 1.85, 10.23], ["Al", 6.88, 6.96, 2.52], ["Al", 2.11, 3.87, 4.36], ["Al", 6.79, 11.32, 2.75], ["Al", 7.49, 4.15, 4.19], ["Al", 5.75, 8.64, 4.89], ["Al", 2.87, 9.72, 4.4], ["Al", 4.82, 5.65, 4.48], ["Al", 5.2, 11.15, 5.43], ["Al", 10.58, 7.67, 8.87], ["Al", 8.41, 1.84, 4.85], ["Al", 9.15, 1.79, 8.11], ["Al", 3.68, 10.83, 9.43], ["Al", 8.86, 8.22, 4.77], ["Al", 0.74, 9.99, 8.31], ["Al", 11.0, 2.84, 4.12], ["Al", 10.0, 11.2, 3.87], ["Al", 6.19, 1.76, 6.71], ["Al", 0.13, 7.75, 5.97], ["Al", 0.99, 0.25, 3.28], ["Al", 2.93, 1.53, 5.14], ["Al", 7.14, 11.22, 8.16], ["Ni", 5.22, 2.73, 4.43], ["Ni", 5.86, 1.35, 9.77], ["Ni", 10.19, 5.95, 10.8], ["Ni", 2.74, 3.79, 11.23], ["Ni", 2.58, 8.6, 10.16], ["Ni", 6.49, 10.78, 10.9], ["Ni", 9.17, 4.96, 8.51], ["Ni", 7.61, 5.21, 11.23], ["Ni", 3.22, 7.03, 0.1], ["Ni", 7.14, 9.33, 1.18], ["Ni", 10.93, 7.29, 2.97], ["Ni", 8.39, 6.93, 9.64], ["Ni", 0.99, 9.27, 2.66], ["Ni", 11.14, 0.67, 9.09], ["Ni", 9.72, 5.23, 4.24], ["Ni", 8.58, 9.41, 9.95], ["Ni", 6.64, 7.42, 11.09], ["Ni", 1.05, 6.61, 10.44], ["Ni", 0.76, 4.05, 6.63], ["Ni", 0.35, 4.28, 11.24], ["Ni", 2.86, 9.29, 1.22], ["Ni", 6.1, 9.17, 9.32], ["Ni", 11.11, 3.08, 8.84], ["Ni", 6.5, 5.46, 8.97], ["Ni", 0.8, 7.66, 0.93], ["Ni", 9.44, 3.6, 11.1], ["Ni", 6.91, 4.68, 1.88], ["Ni", 3.19, 5.58, 9.71], ["Ni", 4.84, 8.86, 11.54], ["Ni", 4.62, 11.07, 0.82], ["Ni", 11.38, 5.01, 2.13], ["Ni", 8.5, 11.18, 0.6], ["Ni", 11.54, 0.09, 1.02], ["Ni", 10.02, 3.63, 6.38], ["Ni", 0.12, 5.36, 8.65], ["Ni", 5.98, 3.33, 0.02], ["Ni", 8.97, 7.83, 0.25], ["Ni", 10.34, 9.34, 1.52], ["Ni", 10.55, 10.54, 10.76], ["Ni", 6.44, 1.12, 0.71], ["Ni", 9.1, 5.96, 1.69], ["Ni", 10.17, 5.96, 6.56], ["Ni", 2.07, 5.41, 1.39], ["Ni", 2.12, 5.97, 6.19], ["Ni", 4.79, 3.67, 9.61], ["Ni", 4.04, 1.72, 11.18], ["Ni", 2.13, 3.64, 8.71], ["Ni", 2.33, 0.0, 0.25], ["Ni", 4.77, 7.24, 9.64], ["Ni", 9.28, 3.68, 1.95]]}, "notes_on_the_results": {"doubts": ["Above about 300 µΩ·cm, localisation and the functionals' too small gaps matter, so the true value may be far higher.", "The methods differ by over 30%.", "Up to 12 of a cell's light atoms ended within 1.6 Å of another, and so are bonded to each other.", "Its elements have begun to part, on the scale of the whole cell, so the value may depend on the cell's size.", "A relaxation stopped early, with forces of up to 0.29 eV/Å and pressures of up to 0.4 GPa."]}, "run_times": ["melting and quenching, on the learned potential PET-MAD-XS, 3 runs (140 atoms): 1,170 to 1,252 s each on 4 vCPUs (AMD EPYC).", "relaxations with the learned potential PET-MAD, and not DFT, 3 runs (140 atoms): 26 to 44 s each on 4 vCPUs (AMD EPYC).", "PBEsol test for moments, in VASP, 3 runs (140 atoms): 545 to 718 s each on 32 vCPUs (AMD EPYC, Intel Xeon).", "PBEsol relaxation, in VASP, 11 runs (140 atoms): 1,440 to 6,215 s each on 32 vCPUs (AMD EPYC, Intel Xeon).", "r²SCAN single point with optical matrix elements, in VASP, 3 runs (140 atoms): 3,307 to 5,814 s each on 32 vCPUs (AMD EPYC, Intel Xeon).", "PBEsol single point with optical matrix elements, in VASP, 3 runs (140 atoms): 1,390 to 2,175 s each on 32 vCPUs (AMD EPYC, Intel Xeon).", "LDA single point with optical matrix elements, in VASP, 3 runs (140 atoms): 1,810 to 2,565 s each on 32 vCPUs (AMD EPYC)."]}